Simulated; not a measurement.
{"formula": "LaAuGa", "space_group": "Imm2", "property": "surface energy and work function", "of": {"face": "(0 0 1)", "terminations": ["half a plane of Au, with 2 Ga at 1.33 Å beneath it as cut", "half a plane of Au, with La at 1.09 Å beneath it as cut"]}, "method": {"name": "r²SCAN on a slab", "program": "dft", "known_error": "In our r²SCAN tests, work functions were 0.2 eV too low on average and up to 0.7 (37 faces of 16 crystals), and five elements' mean surface energies within 21% of measurement; compounds' are untested."}, "notes": ["The surface stress is rough: in our test on one face of a metal, it went from 0.8 to 1.9 N/m with the mesh and the thickness.", "The cut leaves half of one plane on each side, and a face that ends in a whole plane can have very different values.", "The slab's two sides differ, so its energy and stress are their means, and any pair of numbers is in the order of the terminations.", "The slab is bare and stoichiometric. A learned potential (PET-OMat) chose its cut and starting positions, from which r²SCAN relaxed it, with its middle held. A reconstruction may have been missed, and no other thickness was tried.", "The values leave out spin–orbit coupling."], "structure": {"cell": {"a": 4.646, "b": 7.535, "c": 7.958}, "sites": [["La", "2a", 0, 0, 0], ["La", "2b", 0, 0.5, 0.0544], ["Au", "4d", 0, 0.2263, 0.3631], ["Ga", "4d", 0, 0.3093, 0.6962]], "relaxed_in": "r²SCAN", "starting_structure": "a calculated one, made by putting other elements into a structure from the Materials Project or the Crystallography Open Database and relaxing it with the learned potential PET-OMat", "slab": {"atoms": 48, "thickness_A": 15.9, "surface_cell": {"a": 7.54, "b": 9.29, "gamma": 90.0}}}, "values": {"mean_surface_energy_J_per_m2": 1.32, "work_function_eV": [4.29, 3.46], "mean_tensile_surface_stress_averaged_over_directions_N_per_m": 0.4, "outer_atoms_move_out_from_slab_middle_A": [{"Au": -0.47}, {"Au": -0.32}]}, "ground_state": {"method": "r²SCAN", "program": "dft", "energy_above_hull_meV_per_atom": 0, "magnetic_order": "none"}, "notes_on_the_results": {"notes": ["The cut breaks 17.1 La–Au (3.21 to 3.35 Å), 11.4 La–Ga (3.19 to 3.36 Å) and 8.6 Au–Ga (2.69 to 2.72 Å) bonds per nm², for the two new faces together.", "Another cut of this face gives 1.38 J/m², as the mean of its two sides."]}, "run_times": {"this_property": ["The learned potential PET-OMat, first guess at the structure, which DFT may not use (6 atoms): 9 s on 4 vCPUs (AMD EPYC).", "The learned potential PET-OMat, screening and relaxations of candidate slabs, 3 runs (at most 112 atoms): from 53 s (1 face) to 3.0 min (12 faces) on 16 vCPUs (AMD EPYC), summing to 4.8 min.", "r²SCAN relaxation in a fixed cell, 5 runs (cell with vacuum): from 55 s (24 atoms, 49 k-points, 5 steps) to 6.9 min (48 atoms, 20 k-points, 10 steps) on 16 vCPUs, summing to 14 min.", "r²SCAN single point, 10 runs: from 25 s (6 atoms, 12×12×12 k-mesh) to 7.6 min (48 atoms, 48 k-points, cell with vacuum) on 16 vCPUs, summing to 19 min.", "Together these used 10 vCPU-hours.", "These runs were for 5 cuts of its faces together."]}}